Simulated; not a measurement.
{"material": "amorphous SiO₂/largely crystalline HfO₂ with an oxide layer of 50% La and 50% U", "family": "dipole layers between amorphous silica and largely crystalline hafnia", "design": {"dopant": "U", "codopant": "La", "share": 50}, "added_cations_1e14_per_cm2": {"La": 3.63, "U": 3.63}, "method": "Learned potentials made this structure. NEP89 quenched the two films, and PET-MAD relaxed them, and then, with every mass set to 25 u, melted the middle of the stack at 5000 K, held it at 3200 K for 4.5 ps, cooled it to 1400 K in 9 ps and then to 100 K, and relaxed it. r²SCAN at 500 eV (PAW, Γ point, dipole correction) then relaxed it for up to 12 steps, towards 0.12 eV/Å. Atoms tagged 0 stayed where the potentials put them, and those tagged 2 moved as one body. The undoped stacks' and crystalline oxides' values were calculated beforehand in the DFT code, with the same PAW files. A threshold shift is the vacuum step of a blank, which is the same stack with a layer of HfO₂, less this stack's.", "check_against_measurements": "This method missed its check: for six elements, differences between mean shifts were 0.32 V off, where 0.25 was allowed and predicting no change gives 0.44. That supports a large change's direction, and not its size. The other quantities are unchecked. No measured shift was compared for U.", "limits": "There is no silicon channel, gate metal or fixed charge, and the layer was put at the interface by hand. The potentials have no explicit long-range electrostatics. PET-MAD's energies favour large dipoles more than r²SCAN's do, so it probably exaggerates differences between layers. The slab's free faces can set its gap. The melt's height is fixed by an assumed volume for each oxide, which the added thickness mostly repeats.", "note": "This is one small glass. Its step scatters from glass to glass by 0.6 to 1.2 V, depending on the layer, so only the mean of many is a prediction. A state's shares are as the DFT code divides it among the atoms, and another division would give other shares.", "zero_of_the_shifts": "The blank only adds HfO₂ to HfO₂, which should shift nothing, yet its vacuum step lies 0.26 ± 0.05 V from that of the stack with no layer, for an unknown cause. So the zero of these shifts is unsure by about that much, and those from the blank were mostly more negative than the measured ones.", "threshold_shift_of_all_cells_V": {"mean": -0.339, "standard_error": 0.064, "cells": 125, "mean_from_the_stack_with_no_layer": -0.081}, "r2SCAN": {"vacuum_step_hafnia_less_silica_eV": -2.529, "slab_gap_eV": 0.681, "highest_filled_state_shares": {"Si": 0.03, "O": 0.91, "Hf": 0.0, "La": 0.06, "U": 0.0}, "lowest_empty_state_shares": {"Si": 0.0, "O": 0.14, "Hf": 0.01, "La": 0.0, "U": 0.85}, "threshold_shift_V": 0.507, "largest_force_left_eV_per_angstrom": 0.109, "dopants": {"La": {"effective_coordination_number": 4.73, "oxygen_bond_angstrom": 2.363, "share_of_its_oxygens_on_Si": 0.53, "share_of_its_oxygens_on_Hf": 0.35}, "U": {"effective_coordination_number": 5.04, "oxygen_bond_angstrom": 2.058, "share_of_its_oxygens_on_Si": 0.17, "share_of_its_oxygens_on_Hf": 0.74}}, "Si_O_Si_bridges": 39, "oxygens_on_one_Si": 18, "O_O_bonds": 0}, "structure_from_the_learned_potentials": {"cell_angstrom": [10.5, 10.5, 30.0], "elements": "Si O Si O Si O Si Si O O O Si O Si O O O Si O O O O Si O Si O O O O Si O O O O O O Si Si Si Si Si O O O O O Si O O O O O O O O O Si O O O Si Si O O O Si O Si O O Si Si O O Hf Hf O O Hf O Hf O O O O Hf Hf O Hf O Hf O O Hf O O O O O Hf O Hf O O O O Hf O O O O Hf O O Hf O O Hf Hf O O Hf O Hf Hf O Hf O O O Hf O O O Hf O O O O O O Hf Hf O O La O O O O O O O O O O U La O O U O O La La O U U O O", "tags": "01010000111111011111110110011001001011101000011110000010000101001101001012122112212112211222111221112121111122121111221112221212122122122212122211111111111111111111111111", "positions_angstrom": [[3.743, 9.258, 7.253], [5.162, 2.557, 11.37], [0.996, 9.025, 6.411], [2.865, 1.937, 10.311], [5.669, 6.847, 7.419], [3.729, 0.395, 7.466], [1.188, 6.043, 6.092], [9.689, 3.949, 5.86], [7.732, 2.689, 16.038], [2.58, 7.206, 12.416], [8.913, 4.025, 11.864], [8.666, 0.508, 8.983], [1.19, 7.59, 10.21], [10.459, 4.375, 11.468], [6.398, 7.084, 8.844], [9.047, 5.689, 15.87], [6.736, 9.87, 11.461], [9.157, 8.98, 16.678], [0.165, 4.477, 9.868], [8.114, 9.45, 8.868], [1.522, 10.214, 19.129], [0.932, 3.376, 12.16], [3.985, 4.706, 6.213], [0.68, 1.321, 17.353], [5.214, 9.298, 11.736], [5.349, 4.508, 5.287], [6.988, 3.467, 7.121], [8.961, 0.292, 10.591], [5.491, 2.316, 14.253], [10.188, 5.199, 8.526], [9.614, 4.097, 7.488], [4.227, 10.282, 10.886], [8.946, 6.193, 8.811], [3.477, 3.138, 6.452], [0.183, 5.931, 12.029], [4.702, 2.614, 8.533], [5.182, 3.158, 12.905], [7.975, 9.43, 10.545], [4.145, 2.909, 10.062], [4.295, 1.884, 7.149], [7.675, 5.002, 12.188], [2.595, 9.152, 6.104], [4.532, 5.652, 7.464], [8.241, 4.316, 5.155], [0.747, 9.041, 8.022], [3.779, 4.455, 10.103], [1.104, 7.281, 11.808], [8.28, 7.85, 10.762], [0.306, 8.274, 12.839], [8.18, 1.117, 6.117], [0.695, 7.567, 5.745], [9.844, 1.242, 8.126], [0.072, 10.287, 5.923], [0.232, 5.026, 5.274], [1.69, 10.114, 10.249], [2.716, 5.594, 5.688], [6.854, 4.629, 5.97], [5.634, 1.477, 6.336], [7.288, 1.22, 8.528], [6.348, 4.336, 12.831], [9.772, 1.103, 6.475], [0.14, 5.225, 16.034], [5.046, 8.304, 6.916], [3.22, 8.6, 8.646], [7.133, 5.558, 10.745], [7.705, 6.707, 9.73], [6.85, 6.189, 6.479], [1.73, 8.828, 9.296], [0.929, 5.877, 7.703], [10.278, 2.436, 5.676], [2.789, 0.506, 11.058], [7.044, 1.832, 7.032], [3.986, 0.024, 19.045], [3.128, 3.102, 22.832], [2.855, 3.154, 20.711], [1.879, 6.594, 24.419], [5.982, 4.848, 24.842], [9.602, 8.556, 21.104], [2.954, 10.096, 20.735], [0.733, 4.845, 24.845], [1.88, 3.096, 24.418], [4.322, 1.316, 21.198], [8.377, 3.095, 22.833], [6.618, 10.103, 19.294], [6.54, 6.506, 18.991], [9.791, 8.344, 23.314], [7.129, 3.096, 24.419], [7.174, 8.129, 20.928], [0.345, 1.382, 19.569], [0.735, 8.345, 24.839], [4.542, 8.348, 23.314], [5.656, 10.098, 23.029], [1.796, 1.342, 21.032], [5.69, 2.816, 16.195], [0.279, 3.666, 15.615], [0.735, 1.346, 24.842], [8.376, 6.599, 22.832], [9.537, 1.411, 21.186], [9.453, 2.854, 18.994], [5.584, 1.346, 19.523], [3.176, 4.85, 24.791], [0.186, 4.647, 19.283], [0.405, 6.593, 23.029], [0.268, 8.883, 17.12], [1.767, 5.019, 20.638], [9.498, 4.708, 21.143], [8.131, 3.054, 20.644], [1.838, 8.233, 20.527], [0.407, 3.096, 23.028], [3.126, 10.096, 22.831], [8.623, 5.303, 18.816], [9.792, 4.844, 23.316], [8.603, 10.492, 16.714], [7.027, 1.371, 21.04], [9.663, 7.028, 14.012], [4.698, 9.28, 13.272], [8.426, 1.35, 24.79], [1.878, 10.095, 24.416], [8.051, 10.106, 20.72], [1.471, 3.042, 19.205], [8.578, 7.972, 17.861], [9.792, 1.347, 23.315], [5.984, 1.346, 24.844], [7.128, 6.597, 24.418], [7.465, 6.134, 17.116], [3.177, 8.346, 24.789], [3.089, 6.607, 20.721], [3.176, 1.348, 24.784], [4.238, 8.401, 21.155], [8.423, 4.848, 24.787], [4.542, 4.848, 23.315], [4.002, 6.318, 19.007], [8.427, 8.347, 24.791], [8.376, 10.098, 22.833], [5.424, 4.734, 19.321], [5.656, 3.097, 23.03], [3.127, 6.597, 22.832], [5.985, 8.349, 24.841], [3.443, 9.418, 16.726], [0.403, 10.095, 23.029], [4.291, 4.826, 21.166], [4.544, 1.346, 23.313], [7.13, 10.097, 24.42], [5.656, 6.598, 23.027], [6.701, 3.03, 19.165], [5.276, 8.424, 18.238], [9.004, 8.419, 15.184], [6.266, 7.474, 16.484], [3.474, 2.619, 16.397], [5.953, 4.621, 17.142], [4.176, 3.06, 19.205], [10.391, 6.701, 19.665], [2.371, 0.576, 12.615], [9.456, 10.286, 19.232], [6.907, 4.836, 20.9], [0.781, 6.205, 14.904], [9.531, 1.895, 16.339], [1.911, 2.622, 13.952], [8.1, 6.182, 13.18], [5.394, 1.22, 17.3], [0.202, 8.561, 19.186], [10.185, 1.303, 14.688], [0.712, 5.397, 17.518], [2.662, 9.127, 14.039], [4.39, 5.89, 11.644], [3.795, 3.946, 13.179], [3.11, 0.789, 17.041], [8.121, 6.49, 20.499], [5.209, 7.828, 11.129], [2.341, 0.625, 15.243]]}, "structure_after_r2SCAN": {"cell_angstrom": [10.5, 10.5, 30.0], "elements": "Si O Si O Si O Si Si O O O Si O Si O O O Si O O O O Si O Si O O O O Si O O O O O O Si Si Si Si Si O O O O O Si O O O O O O O O O Si O O O Si Si O O O Si O Si O O Si Si O O Hf Hf O O Hf O Hf O O O O Hf Hf O Hf O Hf O O Hf O O O O O Hf O Hf O O O O Hf O O O O Hf O O Hf O O Hf Hf O O Hf O Hf Hf O Hf O O O Hf O O O Hf O O O O O O Hf Hf O O La O O O O O O O O O O U La O O U O O La La O U U O O", "tags": "01010000111111011111110110011001001011101000011110000010000101001101001012122112212112211222111221112121111122121111221112221212122122122212122211111111111111111111111111", "positions_angstrom": [[3.743, 9.258, 7.253], [5.288, 2.515, 11.33], [0.996, 9.025, 6.411], [2.949, 1.881, 10.374], [5.669, 6.847, 7.419], [3.729, 0.395, 7.466], [1.188, 6.043, 6.092], [9.689, 3.949, 5.86], [7.999, 2.546, 16.02], [2.675, 7.167, 12.35], [9.0, 3.98, 11.841], [8.666, 0.505, 8.976], [1.2, 7.56, 10.176], [10.538, 4.334, 11.431], [6.398, 7.084, 8.844], [9.261, 5.54, 15.799], [6.793, 9.861, 11.494], [9.437, 8.856, 16.606], [0.216, 4.464, 9.843], [8.107, 9.446, 8.863], [1.832, 10.101, 19.077], [1.022, 3.348, 12.132], [3.985, 4.706, 6.213], [0.969, 1.217, 17.317], [5.296, 9.239, 11.754], [5.349, 4.508, 5.287], [6.988, 3.467, 7.121], [8.991, 0.28, 10.578], [5.748, 2.198, 14.194], [10.188, 5.199, 8.526], [9.614, 4.097, 7.488], [4.278, 10.175, 10.886], [8.946, 6.193, 8.811], [3.477, 3.138, 6.452], [0.272, 5.89, 12.01], [4.702, 2.614, 8.533], [5.365, 3.065, 12.87], [8.01, 9.421, 10.537], [4.204, 2.87, 10.073], [4.295, 1.884, 7.149], [7.767, 4.966, 12.146], [2.595, 9.152, 6.104], [4.532, 5.652, 7.464], [8.241, 4.316, 5.155], [0.747, 9.041, 8.022], [3.797, 4.402, 10.168], [1.19, 7.242, 11.757], [8.312, 7.839, 10.757], [0.417, 8.222, 12.822], [8.18, 1.117, 6.117], [0.695, 7.567, 5.745], [9.844, 1.242, 8.126], [0.072, 10.287, 5.923], [0.232, 5.026, 5.274], [1.712, 10.086, 10.25], [2.716, 5.594, 5.688], [6.854, 4.629, 5.97], [5.634, 1.477, 6.336], [7.288, 1.22, 8.528], [6.485, 4.274, 12.838], [9.772, 1.103, 6.475], [0.346, 5.059, 15.894], [5.046, 8.304, 6.916], [3.22, 8.6, 8.646], [7.183, 5.525, 10.731], [7.709, 6.711, 9.721], [6.85, 6.189, 6.479], [1.733, 8.814, 9.277], [0.929, 5.877, 7.703], [10.278, 2.436, 5.676], [2.855, 0.42, 11.044], [7.044, 1.832, 7.032], [4.289, -0.066, 18.997], [3.492, 2.986, 22.776], [3.198, 3.032, 20.662], [2.243, 6.478, 24.362], [6.346, 4.733, 24.786], [9.965, 8.423, 21.021], [3.287, 9.971, 20.689], [1.097, 4.729, 24.789], [2.244, 2.98, 24.362], [4.67, 1.199, 21.144], [8.741, 2.98, 22.777], [6.93, 9.961, 19.274], [6.874, 6.396, 18.968], [10.155, 8.228, 23.258], [7.493, 2.981, 24.363], [7.543, 7.994, 20.898], [0.678, 1.279, 19.522], [1.099, 8.229, 24.783], [4.906, 8.232, 23.258], [6.02, 9.982, 22.973], [2.134, 1.219, 20.978], [5.956, 2.711, 16.11], [0.41, 3.493, 15.448], [1.099, 1.231, 24.785], [8.74, 6.484, 22.776], [9.875, 1.296, 21.136], [9.788, 2.756, 18.966], [5.924, 1.224, 19.473], [3.54, 4.734, 24.735], [0.539, 4.515, 19.178], [0.769, 6.477, 22.973], [0.57, 8.748, 16.969], [2.113, 4.912, 20.541], [9.856, 4.612, 21.065], [8.471, 2.938, 20.606], [2.193, 8.106, 20.424], [0.771, 2.981, 22.972], [3.49, 9.98, 22.775], [8.967, 5.191, 18.741], [10.156, 4.729, 23.259], [8.868, 10.37, 16.666], [7.368, 1.251, 20.99], [9.813, 6.909, 13.936], [4.774, 9.226, 13.293], [8.79, 1.234, 24.734], [2.242, 9.979, 24.36], [8.384, 9.997, 20.677], [1.827, 2.909, 19.147], [8.926, 7.882, 17.858], [10.156, 1.231, 23.259], [6.348, 1.231, 24.788], [7.492, 6.482, 24.361], [7.735, 5.988, 17.072], [3.541, 8.231, 24.733], [3.431, 6.489, 20.673], [3.54, 1.233, 24.728], [4.585, 8.289, 21.086], [8.787, 4.732, 24.731], [4.906, 4.732, 23.259], [4.346, 6.204, 18.954], [8.791, 8.231, 24.735], [8.74, 9.982, 22.777], [5.75, 4.609, 19.285], [6.02, 2.981, 22.974], [3.491, 6.481, 22.776], [6.349, 8.234, 24.785], [3.75, 9.34, 16.664], [0.767, 9.98, 22.973], [4.636, 4.707, 21.109], [4.908, 1.231, 23.257], [7.494, 9.981, 24.364], [6.02, 6.483, 22.971], [7.039, 2.921, 19.138], [5.537, 8.323, 18.162], [9.168, 8.272, 15.152], [6.582, 7.361, 16.46], [3.801, 2.554, 16.351], [6.261, 4.498, 17.109], [4.512, 2.939, 19.156], [10.78, 6.58, 19.486], [2.45, 0.467, 12.611], [9.77, 10.188, 19.176], [7.254, 4.73, 20.876], [0.966, 6.059, 14.784], [9.79, 1.733, 16.271], [2.094, 2.514, 13.828], [8.206, 6.131, 13.151], [5.674, 1.107, 17.233], [0.517, 8.465, 19.079], [10.529, 1.008, 14.72], [0.984, 5.147, 17.361], [2.734, 9.03, 14.019], [4.501, 5.829, 11.657], [3.979, 3.819, 13.219], [3.404, 0.724, 17.01], [8.468, 6.367, 20.434], [5.341, 7.763, 11.171], [2.651, 0.576, 15.25]]}, "run_times": ["melt and quench of 2 cells with the learned potential PET-MAD, 64 runs (170 atoms): 2,102 to 7,234 s each on 4 vCPUs (AMD EPYC, Intel Xeon).", "r²SCAN relaxation, 128 runs (170 atoms): 391 to 4,549 s each on 16 vCPUs (AMD EPYC, Intel Xeon).", "HSE06 single point, 4 runs (170 atoms): 601 to 2,364 s each on 16 vCPUs (AMD EPYC, Intel Xeon)."]}